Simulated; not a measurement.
{"formula": "CmIn", "space_group": "P4/mmm", "property": "magnetic ground state among collinear orders", "method": {"name": "r²SCAN", "program": "dft", "known_error": "On compounds of Ce, Yb and the actinides in our tests, it told rightly whether a magnet has a net moment or is an antiferromagnet in 29 of 41, and gave moments to 30 of 43 that have no magnetic order."}, "notes": ["The moments are spins alone, and a site's is that within a sphere whose radius is about 0.4 of its atom's shortest bond.", "The values with spin–orbit coupling rest on a further run, with no atom moved and the spins started along c. All the others leave it out.", "Nearly all the compounds of Cm from which the hull is built are copies of like elements' compounds, so a missing competing phase is likelier than usual.", "r²SCAN can choose the wrong magnetic order in a metal."], "caution": "Some of these results are doubtful; see the notes after them.", "structure": {"cell": {"a": 3.443, "c": 4.607}, "sites": [["Cm", "1a", 0, 0, 0], ["In", "1d", 0.5, 0.5, 0.5]], "relaxed_in": "r²SCAN", "starting_structure": "a calculated one, made by putting other elements into a structure from the Materials Project or the Crystallography Open Database, with its cell estimated from like compounds, by learned potentials and a fit to DFT's volumes"}, "values": {"magnetic_order": "antiferromagnetic", "kind_of_order_is_decided_in_this_method": true, "net_moment_μB_per_formula_unit": 0.0, "site_moments_μB": {"Cm": [7.22, -7.22]}, "with_spin_orbit": {"sizes_of_spin_moments_μB": {"Cm": 7.06}}, "without_it_on_the_same_k_points": {"sizes_of_spin_moments_μB": {"Cm": 7.22}}, "list_of_orders": [{"order": "the ground state's order (spins opposed in none of the Cm–Cm pairs at 3.43 Å and all at 4.62 Å)", "energy_meV_per_magnetic_atom": -25}, {"order": "parallel spins", "energy_meV_per_magnetic_atom": 0}, {"order": "spins opposed in half of the Cm–Cm pairs at 3.43 Å and none at 4.62 Å", "energy_meV_per_magnetic_atom": 22}, {"order": "spins opposed in half of the Cm–Cm pairs at 3.43 Å and all at 4.62 Å", "energy_meV_per_magnetic_atom": 83}, {"order": "spins opposed in all of the Cm–Cm pairs at 3.43 Å and all at 4.62 Å", "energy_meV_per_magnetic_atom": 111}]}, "ground_state": {"method": "r²SCAN", "program": "dft", "energy_above_hull_meV_per_atom": 0}, "notes_on_the_results": {"notes": ["By their coarse meshes of k-points, the list's energies can be several meV off.", "Spins are parallel out to 3.44 Å, and opposed in all of the Cm–Cm pairs at 4.61 Å and in none at 4.87 Å. The spins form alternating (001) layers, 4.6 Å apart.", "This is the lowest state found from ten collinear starts. The list's distances and energies, per Cm, are from rougher runs with fewer k-points, on the structure relaxed from parallel spins. With the two compared states relaxed and with the full k-points, this state lies 23 meV per Cm below parallel spins. The list leaves out further states, from +169 up."]}}